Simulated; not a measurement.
{"formula": "BaWO4", "space_group": "I4_1/a", "property": "how the gap and the moments change with volume and pressure", "method": {"name": "a calculation under pressure, starting from the crystal as relaxed in vdW-DF3-opt2", "program": "VASP 6.6.1", "run_in": "vdW-DF3-opt2", "as_run": ["VASP calculated the response to pressure, in vdW-DF3-opt2."], "in_general": "The crystal is held at 2% less and more volume, or 1% if its gap is narrow, with its shape and atoms relaxed, in the ground state's own method and magnetic order. The gap is that method's own, and not a hybrid's. No slope counts where the two sides differ widely, as when another band edge or spin state takes over. Our DFT code or VASP gives each cell's forces, stress, moments and levels. Our DFT code relaxes the atoms, and our own scripts do so for VASP, whose stress they correct for its cutoff. They also choose the cells and take differences."}, "values": {"gap's_slope_with_the_logarithm_of_the_volume_in_eV": 0.19, "gap's_slope_with_pressure_in_meV_per_GPa": -3.0, "least_direct_gap's_slope_with_the_logarithm_of_the_volume_in_eV": -0.29, "growth_of_the_moments_for_1%_more_volume_in_%": null, "bulk_modulus_under_hydrostatic_pressure_in_GPa": 63}, "structure": {"origin_choice": 2, "cell": {"a": 5.624, "c": 12.65}, "sites": [["Ba", "4a", 0, 0.25, 0.125], ["W", "4b", 0, 0.25, 0.625], ["O", "16f", 0.1279, 0.0181, 0.7043]], "relaxed_in": "vdW-DF3-opt2", "starting_structure": "a calculated one from the Materials Project"}, "notes_on_the_results": {"notes": ["VASP calculated the response to pressure, in vdW-DF3-opt2.", "Under pressure: with 2% less and more volume (steps of 0.02 in ln V), and the shape and atoms relaxed, the pressure changes by +1.31 and −1.21 GPa, which is a bulk modulus of 63.0 GPa. Each 1% of volume changes a by 0.27% and c by 0.47%.", "The vdW-DF3-opt2 gap changes by −5 meV when squeezed and by +3 meV when stretched, so dE/d ln V is 0.19 eV and dE/dP is −3.0 meV per GPa.", "The least direct gap changes by +6 meV when squeezed and by −6 meV when stretched, so its dE/d ln V is −0.29 eV and its dE/dP is 4.6 meV per GPa."]}, "run_times": {"this_calculation": ["The learned potential PET-OMat, finite-difference Hessian to precondition DFT's relaxation, 7 runs (12 atoms): 8 to 10 s each on 4 vCPUs (AMD EPYC), summing to 67 s.", "VASP, vdW-DF3-opt2 relaxation in a fixed cell, 7 runs (12 atoms, 200 k-points): from 2.3 min (2 steps) to 5.2 min (3 steps) on 16 vCPUs, summing to 28 min.", "VASP, vdW-DF3-opt2 single point with band energies, 3 runs (12 atoms, 4×4×4 k-mesh): from 84 s (bands at 24 k-points) to 2.1 min (bands at 44 k-points) on 16 vCPUs (AMD EPYC), summing to 5.4 min.", "Together these used 9.0 vCPU-hours."]}}